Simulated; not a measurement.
{"step": "Al(N(CH3)2)* + H* → Al* + HN(CH3)2*", "face": "Al₃Ti(110)", "about": "Part of a network of reactions for the thermal atomic layer deposition of Al3Ti on itself. The slab was cut from the crystal at rev-vdW-DF2's lattice (a = 3.833, c = 8.610 Å), and is 8.1 Å thick, with its lowest 57% of atoms held and Al outermost. In rev-vdW-DF2 it had the lowest surface energy of 23 endings of 9 low-index faces that aren't polar, each in its smallest cell, at chemical potentials midway between those of the film's equilibria with its two neighbouring solids. In rev-vdW-DF2's tests of this slab with Cl, CO and an adatom, a finer k-mesh than the energies' moved an energy of adsorption by up to 0.03 eV (1.9%), a wider cell (where the site was the same) by 0.007 eV (0.5%), and more held layers by 0.07 eV (4.5%), where the percentages are of those energies' mean size.", "method": "Plane-wave PAW DFT in our DFT code. rev-vdW-DF2 made the structures and vibrations, from starts that learned potentials proposed, and r²SCAN+rVV10, optB88-vdW and RPBE are single points on those structures. optB88-vdW is close kin to rev-vdW-DF2, so their agreement shows little, and RPBE has no dispersion, so it binds large fragments too weakly. A star marks what is adsorbed. Each fragment is alone in its cell on a clean face, where a film that grows is crowded and rough. Energies are electronic, with no zero-point energy unless they say so. The slab is Al66Ti18, with its lowest 48 atoms held, in a cell of 1.40 nm² by 25 Å, with a dipole correction. Its k-mesh is 2×2 shifted for structures and 3×3 shifted for energies, which are extrapolated from a Gaussian smearing of 0.2 eV. Each energy had a search for lower electronic states. rev-vdW-DF2's also tested for a magnet, and the other methods have spin only where it found one. Wavenumbers are with the slab held still, so by the reduced mass the stretch of a bond to one of its atoms is too low, by up to about half where that atom is much the lighter. Reactants and products are each at their lowest found, and apart, from runs that aren't among those timed here. Atoms count as bonded within 1.22 times the sum of their covalent radii plus 0.1 Å, and hollows of different stacking aren't told apart.", "search": "The learned potential PET-MAD began 36 scans and 80 guesses with the bonds half made, and refined the lowest. Another learned potential climbed from 32 copies of the lowest tops. DFT tried 1 of the lowest paths, and a lower one may exist. Moves between sites and conformers are taken to be faster than the step. One calculator jumped between all these structures, which is the likely cause of any warning on its trajectory's energy.", "known_errors": ["Against 15 barriers of small molecules on Ru, Rh, Ir and NiAl, derived from measurements (three are those of functionals that match molecular beams, one of them RPBE), the mean absolute error was 0.41 eV (46% of the mean size) in rev-vdW-DF2, 0.50 (55%) in r²SCAN+rVV10, 0.35 (39%) in optB88-vdW and 0.16 (18%) in RPBE. On average rev-vdW-DF2 put the 7 from the gas 0.56 eV (77%) too low, the 5 splittings on the surface 0.29 eV (31%) too low and the 3 recombinations 0.28 eV (22%) too high. In rev-vdW-DF2, 29 differences between them of over 0.2 eV (0.87 on average) were 58% off, and 86% had the right sign. So rev-vdW-DF2 missed our pass mark (0.2 eV and 25%, with differences under 50% off and 85% right in sign). RPBE met it. Trends between faces are barely tested. No measured case had a halogen, a precursor or a large ligand, or was on Mo or a silicide.", "In all 26 whole reactions that were checked against tabulated enthalpies (of metal halides, carbonyls and RuO₄), all four methods put the way from the gaseous precursor to the film too far uphill, by a mean 1.6 to 1.9 eV a molecule (47% to 57% of the mean size). Their spread doesn't show this error, and how it's shared among the steps is unknown.", "A random 162 steps were searched again on PET-MAD alone, about three times as hard and from another seed. In rev-vdW-DF2 its top was over 0.1 eV lower (about 14% of a typical barrier) in 24, and that much higher in 11. Only 10 of the lower ones were converged saddles that lead to the products, and those were at most 0.5 eV lower.", "As a test of the program alone, VASP made r²SCAN+rVV10 single points on the same structures for 1099 steps of smaller fragments without spin. Its barriers differed from our DFT code's by a mean 0.004 eV (0.6% of their mean size), and by at most 0.03."], "outcome": "The top is a saddle that was converged on DFT's forces, with a negative curvature along its mode. DFT relaxations from its two sides gave the structures before and after it. Those could stop at 0.05 eV/Å, so either may be a shelf and no true minimum. It's the highest point of a path of several stages, not all of which DFT followed.", "top_above_the_reactants_eV": {"rev-vdW-DF2": 1.26, "r²SCAN+rVV10": 1.29, "optB88-vdW": 1.29, "RPBE": 0.97, "range": "0.32 eV, 27% of their mean size (0.03 eV without RPBE)"}, "reaction_energy_eV": {"rev-vdW-DF2": -0.02, "r²SCAN+rVV10": -0.06, "optB88-vdW": -0.01, "RPBE": -0.31, "range": "0.30 eV, of values near zero (0.05 eV without RPBE)", "signs": "too near zero to tell"}, "rates": {"about": "By transition-state theory, at kT/h over the highest in free energy of the top and the two sides, with no tunnelling, diffusion or count of equivalent paths. Where two fragments meet, a constant is per site, and is to be multiplied by both coverages. The adsorbate's atoms vibrate harmonically on a rigid slab, with imaginary modes and those under 50 cm⁻¹ raised to that, which understates the entropy of what is loosely bound.", "°C": [200, 300, 400], "forward": {"rev-vdW-DF2_zero_point_change_to_the_top_eV": -0.06, "rev-vdW-DF2_prefactor_over_the_top_at_300_°C_per_s": "1.0e+14", "log10_rate_constant_per_s": {"rev-vdW-DF2": [1.2, 3.5, 5.1], "r²SCAN+rVV10": [0.9, 3.2, 4.9], "optB88-vdW": [0.8, 3.2, 4.9], "RPBE": [4.3, 6.1, 7.3], "range": [3.5, 2.9, 2.4], "range_without_RPBE": [0.4, 0.3, 0.2]}}, "backward": {"rev-vdW-DF2_zero_point_change_to_the_top_eV": -0.23, "rev-vdW-DF2_prefactor_over_the_top_at_300_°C_per_s": "1.3e+13", "log10_rate_constant_per_s": {"rev-vdW-DF2": [1.8, 3.9, 5.3], "r²SCAN+rVV10": [1.1, 3.3, 4.8], "optB88-vdW": [1.6, 3.7, 5.2], "RPBE": [1.8, 3.9, 5.3], "range": [0.7, 0.6, 0.5], "range_without_RPBE": [0.7, 0.6, 0.5]}}}, "in_rev-vdW-DF2": {"apart": {"Al(N(CH3)2)*": "Al to 4 Al and 1 Ti; N to 1 Al", "H*": "H to 2 Al and 1 Ti", "Al*": "Al to 5 Al", "HN(CH3)2*": "N to 1 Al"}, "along_the_path": {"before": {"eV_against_the_top_on_the_structures_mesh": -1.75, "parting_Al1–N6_Å": 1.99, "forming_N6–H11_Å": 2.88, "bonded": "Al to 4 Al and 1 Ti; N to 1 Al"}, "top": {"eV_against_the_top_on_the_structures_mesh": 0.0, "parting_Al1–N6_Å": 1.9, "forming_N6–H11_Å": 1.46, "bonded": "Al to 4 Al and 1 Ti; H to 1 Al"}, "after": {"eV_against_the_top_on_the_structures_mesh": -0.8, "parting_Al1–N6_Å": 2.03, "forming_N6–H11_Å": 1.03, "bonded": "Al to 3 Al and 1 Ti"}}, "at_the_top": {"bonds_to_the_slab_Å": {"Al1–Ti(s)": [2.51], "Al1–Al(s)": [2.76, 2.77, 2.93, 3.03], "H11–Al(s)": [1.95]}, "own_bonds_Å": {"Al1–N6": 1.9, "C2–N6": 1.46, "N6–C7": 1.46}, "bader_charge_e": -0.3, "bader_charges_e": {"Al1": 0.52, "C2": 0.32, "N6": -1.26, "C7": 0.33}, "work_function_eV": {"clean": 4.3, "with_it": 3.59}, "d_band_centre_of_the_bonded_atoms_when_clean_eV": 1.23, "largest_move_of_a_slab_atom_Å": 0.31, "wavenumbers_cm-1": "1256i 47 74 83 89 128 165 188 196 225 313 371 586 826 909 1021 1039 1075 1145 1152 1227 1388 1413 1419 1433 1439 1458 2902 2904 2958 2964 2977 2987", "structure_Å": "Al1 0.00 0.00 1.14; C2 -1.73 0.01 3.51; H3 -2.45 0.30 2.73; H4 -1.50 0.89 4.13; H5 -2.20 -0.76 4.15; N6 -0.52 -0.53 2.88; C7 0.43 -1.11 3.82; H8 -0.07 -1.83 4.49; H9 0.92 -0.34 4.43; H10 1.22 -1.65 3.26; H11 -0.95 -1.60 1.98; Ti(s) 0.35 0.05 -1.34; Al(s) -1.13 -2.33 0.19; Al(s) 1.71 2.23 -0.01; Al(s) 1.66 -2.12 -0.02; Al(s) -1.08 2.29 0.00"}}, "notes_on_the_results": {"doubts": ["The minimum just before the top, with the reactants side by side, lies 0.51 eV below them apart, so the barrier from there is that much higher."]}, "run_times": ["a search for a fragment's poses with the learned potential PET-MAD (94 atoms): 828 s on 16 vCPUs (Intel Xeon).", "a search for a step's saddles with the learned potential PET-MAD (95 atoms): 3,133 s on 16 vCPUs (AMD EPYC).", "rev-vdW-DF2 search for a saddle and its ends in our DFT code, with the learned potential PET-MAD choosing the steps (95 atoms): 576 s on 16 vCPUs (AMD EPYC).", "rev-vdW-DF2 relaxation of a slab in our DFT code (84 atoms): 22 s on 16 vCPUs (AMD EPYC).", "rev-vdW-DF2 single point on a slab in our DFT code, with a search for lower electronic states, 3 runs (84 to 95 atoms): 16 to 228 s each on 16 vCPUs (AMD EPYC).", "r²SCAN+rVV10 single point on a slab in our DFT code, with a search for lower electronic states, 2 runs (84 to 95 atoms): 87 to 106 s each on 16 vCPUs (AMD EPYC).", "optB88-vdW single point on a slab in our DFT code, with a search for lower electronic states, 2 runs (84 to 95 atoms): 23 to 51 s each on 16 vCPUs (AMD EPYC).", "RPBE single point on a slab in our DFT code, with a search for lower electronic states, 2 runs (84 to 95 atoms): 21 to 44 s each on 16 vCPUs (AMD EPYC, Intel Xeon).", "searches for saddles and their ends with a learned potential, and not DFT (95 atoms): 8 s on one shared H100.", "rev-vdW-DF2 force constants of an adsorbate by finite differences in our DFT code, 2 runs (95 atoms): 422 to 424 s each on 16 vCPUs (AMD EPYC)."]}